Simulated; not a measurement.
{"formula": "W3MoSe2S6", "space_group": "P3m1", "property": "phonon spectrum", "method": {"name": "harmonic phonons by finite displacements in r²SCAN+rVV10", "program": "The DFT code for the forces and phonopy 4.13 for the interpolation, with our own scripts for the force constants and sums", "known_error": "In our tests of r²SCAN on insulators without moments, the highest optical frequency at Γ, without any longitudinal shift, was typically 1.3% from the measured one (91 crystals) and the entropy at 298 K 1.2% (62), with nine in ten within about 6 and 4%, but one soft polar mode was 30% too low."}, "notes": ["The force constants are from frozen waves at 8 distinct wavevectors, on a superlattice that is at least 12 Å across.", "The LO–TO splitting is from Born charges and ε∞ found by perturbation theory with r²SCAN.", "The optical frequencies at Γ are without the shift of the longitudinal modes.", "The sums over the modes are given whether or not the crystal survives to each temperature, and leave out anharmonicity and thermal expansion.", "An instability between the calculated wavevectors could be missed, as could a weak one to a uniform strain.", "The Debye temperature is that of a Debye spectrum with the same mean frequency, and can lie far from the usual one, which rests on the sound waves.", "The dispersion's lines are in the reciprocal axes of the conventional cell, and run from Γ up to the wave that doubles the primitive cell. A point with * is interpolated, which is least sure for the lowest branches, and can make a real mode imaginary. At ζ = 0 the longitudinal modes have their shift for that direction.", "The values leave out spin–orbit coupling.", "The remaining notes are on the crystal's structure and ground state.", "With spin–orbit coupling a gap in r²SCAN+rVV10 is usually too narrow, so it needn't be nearer the real one than the gap without."], "caution": "Some of these results are doubtful; see the notes after them.", "values": {"has_imaginary_modes": null, "highest_frequency_cm-1": 468, "optical_frequencies_at_gamma_cm-1": [16, 16, 19, 19, 26, 26, 28, 34, 46, 178, 178, 253, 253, 255, 283, 283, 293, 293, 294, 294, 317, 351, 351, 351, 351, 379, 379, 411, 420, 423, 434, 436, 467], "highest_longitudinal_frequency_at_gamma_cm-1": 468, "frequencies_at_zone_boundary_cm-1": {"A": [9, 9, 10, 10, 16, 18, 22, 22, 26, 26, 39, 45, 178, 178, 253, 253, 255, 283, 283, 293, 293, 294, 294, 317, 351, 351, 351, 351, 379, 379, 411, 420, 423, 434, 436, 468], "M": [108, 129, 130, 133, 135, 142, 145, 157, 173, 174, 175, 201, 224, 233, 245, 251, 272, 274, 304, 319, 320, 329, 336, 338, 341, 345, 356, 358, 368, 368, 370, 370, 382, 406, 407, 407], "L": [108, 129, 130, 133, 135, 142, 145, 157, 173, 174, 175, 201, 224, 233, 245, 251, 272, 274, 304, 319, 320, 329, 336, 338, 341, 345, 356, 358, 368, 368, 370, 370, 382, 406, 407, 407]}, "dispersion_cm-1": {"(ζ, 0, 0)": {"ζ = 0": [0, 0, 0, 16, 16, 19, 19, 26, 26, 28, 34, 46, 178, 178, 253, 254, 255, 283, 283, 293, 293, 294, 294, 317, 351, 351, 351, 351, 379, 379, 411, 420, 423, 434, 436, 467], "ζ = 1/4": [72, 82, 82, 85, 95, 97, 97, 113, 124, 140, 141, 177, 191, 218, 231, 253, 273, 290, 294, 307, 309, 322, 333, 334, 344, 345, 354, 355, 358, 371, 391, 393, 409, 412, 415, 420], "ζ = 1/2": [108, 129, 130, 133, 135, 142, 145, 157, 173, 174, 175, 201, 224, 233, 245, 251, 272, 274, 304, 319, 320, 329, 336, 338, 341, 345, 356, 358, 368, 368, 370, 370, 382, 406, 407, 407]}, "(ζ, ζ, 0)": {"ζ = 0": [0, 0, 0, 16, 16, 19, 19, 26, 26, 28, 34, 46, 178, 178, 253, 254, 255, 283, 283, 293, 293, 294, 294, 317, 351, 351, 351, 351, 379, 379, 411, 420, 423, 434, 436, 467], "ζ = 1/3*": [109, 139, 144, 144, 151, 151, 156, 181, 182, 185, 187, 215, 228, 230, 236, 263, 264, 267, 317, 332, 332, 337, 338, 349, 349, 351, 351, 354, 356, 356, 357, 361, 370, 393, 395, 395], "ζ = 1/2": [108, 129, 130, 133, 135, 142, 145, 157, 173, 174, 175, 201, 224, 233, 245, 251, 272, 274, 304, 319, 320, 329, 336, 338, 341, 345, 356, 358, 368, 368, 370, 370, 382, 406, 407, 407]}, "(0, 0, ζ)": {"ζ = 0": [0, 0, 0, 16, 16, 19, 19, 26, 26, 28, 34, 46, 178, 178, 253, 253, 255, 283, 283, 293, 293, 294, 294, 317, 351, 351, 351, 351, 379, 379, 411, 420, 423, 434, 436, 468], "ζ = 1/4*": [5, 5, 8, 14, 14, 21, 21, 24, 26, 26, 37, 46, 178, 178, 253, 253, 255, 283, 283, 293, 293, 294, 294, 317, 351, 351, 351, 351, 379, 379, 411, 420, 423, 434, 436, 468], "ζ = 1/2": [9, 9, 10, 10, 16, 18, 22, 22, 26, 26, 39, 45, 178, 178, 253, 253, 255, 283, 283, 293, 293, 294, 294, 317, 351, 351, 351, 351, 379, 379, 411, 420, 423, 434, 436, 468]}}, "density_of_states": {"bin_width_cm-1": 25, "percent_of_modes": [0, 1, 2, 3, 6, 10, 6, 3, 4, 5, 7, 3, 7, 14, 14, 4, 8, 1, 0]}, "mean_frequency_cm-1": 263, "mean_frequency_by_element_cm-1": {"W": 174, "Mo": 242, "Se": 209, "S": 328}, "debye_temperature_of_the_mean_frequency_K": 504, "widest_gap_cm-1": 0, "zero_point_energy_meV_per_atom": 48.8, "vibrational_free_energy_meV_per_atom": {"50 K": 49, "100 K": 47, "200 K": 35, "298 K": 15, "600 K": -88, "1000 K": -281}, "vibrational_entropy_J_per_K_mol_atoms": {"50 K": 1.7, "100 K": 6.0, "200 K": 15.9, "298 K": 23.9, "600 K": 40.0, "1000 K": 52.4}, "isochoric_heat_capacity_J_per_K_mol_atoms": {"50 K": 3.5, "100 K": 9.9, "200 K": 18.3, "298 K": 21.5, "600 K": 24.0, "1000 K": 24.6}, "isochoric_specific_heat_at_298_K_J_per_g_K": 0.259, "mean_on_site_force_constant_N_per_m": {"W": 424, "Mo": 405, "Se": 221, "S": 216}, "rms_displacement_along_one_axis_at_298_K_Å": null, "rms_displacement_along_one_axis_at_0_K_Å": null, "rms_displacement_by_axis_at_298_K_Å": null}, "structure": {"cell": {"a": 3.202, "c": 25.288}, "sites": [["W", "1a", 0, 0, 0], ["W", "1a", 0, 0, 0.4993], ["W", "1b", "1/3", "2/3", 0.7454], ["Mo", "1b", "1/3", "2/3", 0.2539], ["Se", "1b", "1/3", "2/3", 0.0673], ["Se", "1b", "1/3", "2/3", 0.9327], ["S", "1a", 0, 0, 0.1927], ["S", "1a", 0, 0, 0.315], ["S", "1a", 0, 0, 0.684], ["S", "1a", 0, 0, 0.8068], ["S", "1b", "1/3", "2/3", 0.438], ["S", "1b", "1/3", "2/3", 0.5607]], "relaxed_in": "r²SCAN+rVV10", "starting_structure": "a calculated one from the Alexandria database"}, "ground_state": {"method": "r²SCAN+rVV10", "program": "dft", "energy_above_hull_meV_per_atom": 26, "magnetic_order": "none"}, "notes_on_the_results": {"notes": ["The zone's boundary is listed only where a wave doubles the cell. The softest mode there has 58% of its kinetic energy on W, 27% on Se and 12% on S, and moves the atoms mostly perpendicular to c.", "The spectrum has no gap wider than 6 cm⁻¹.", "A mode at Γ or on the zone's boundary is too soft, beside the calculation's noise, to be sure of its frequency or that it's real, so the displacements are unsettled and may be far off, and the sums at 50 to 200 K are less sure than the rest.", "The remaining notes are on the crystal's structure and ground state.", "At its size, the gap in r²SCAN+rVV10 is typically 20 to 40% too narrow, by our tests, and can be under half the real one."]}, "run_times": {"this_property": ["r²SCAN+rVV10 single point, 169 runs: from 12 s (12 atoms, 384 k-points) to 5.5 min (48 atoms, 96 k-points) on 16 vCPUs, summing to 4.1 h.", "r²SCAN DFPT permittivity and Born charges with their ground state (12 atoms, 144 k-points, further k-points of its own for the field's response): 23 s on 16 vCPUs (AMD EPYC).", "phonopy, phonon spectrum and thermal properties from given force constants (12 atoms): 7 s on 4 vCPUs (Intel Xeon).", "phonopy, phonon density of states from given force constants (12 atoms): 3 s on 4 vCPUs (Intel Xeon).", "phonopy, phonon dispersion from given force constants (12 atoms): 1 s on 4 vCPUs (Intel Xeon).", "Together these used 66 vCPU-hours."]}}